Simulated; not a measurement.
{"formula": "Na2LiPuI6", "space_group": "R3", "property": "band gap", "method": {"name": "HSE06, without phonons or spin–orbit coupling", "program": "dft", "known_error": "We have no test on such magnets, and in our tests on four magnetic dioxides of actinides HSE06 missed the measured gap by 0.3 eV on average."}, "notes": ["The least direct gap is taken within one spin.", "Spin–orbit coupling, which is left out, splits a partly filled f shell, and may change this gap markedly.", "Coordinates of k are in the reciprocal axes of the conventional cell.", "The remaining notes are on the crystal's structure and ground state.", "A partly filled 5f shell has several states in r²SCAN, and a calculation can end in one that is up to 0.1 eV per atom above the lowest, with another gap and another ranking of the magnetic orders.", "r²SCAN puts the filled 5f levels of plutonium too high and the empty ones too low, so the real gap may be much wider than r²SCAN's, as it was by 1.5 to 2 eV in our tests of three dioxides.", "r²SCAN+rVV10 can choose the wrong magnetic order, or give one to a crystal that really has none."], "caution": "The crystal's structure or ground state is in some doubt; see the notes after the results.", "values": {"band_gap_eV": 2.73, "gap_type": "indirect", "valence_top_at": "Γ", "conduction_bottom_at": "zone-boundary point k = (0.5, 0, 0.5)", "least_direct_gap_eV": 2.82, "least_direct_gap_at": "Γ", "band_gap_with_spin_orbit_eV": null}, "structure": {"cell": {"a": 7.744, "c": 21.283}, "sites": [["Na", "3a", 0, 0, 0], ["Na", "3a", 0, 0, 0.4966], ["Li", "3a", 0, 0, 0.1897], ["Pu", "3a", 0, 0, 0.6842], ["I", "9b", 0.0238, 0.6861, 0.262], ["I", "9b", 0.032, 0.3441, 0.7658]], "relaxed_in": "r²SCAN+rVV10", "starting_structure": "a calculated one from the Alexandria database"}, "ground_state": {"method": "r²SCAN+rVV10", "program": "dft", "energy_above_hull_meV_per_atom": 24, "band_gap_eV": 1.02, "band_gap_with_spin_orbit_eV": 0.88, "magnetic_order": "ferromagnetic", "kind_of_order_is_decided_in_this_method": false}, "notes_on_the_results": {"notes": ["Both edges belong to the majority spin.", "HSE06 with spin–orbit coupling isn't set up here for magnets. The change that the coupling makes in r²SCAN+rVV10 would leave a gap of 2.59 eV, but what it does to this partly filled shell there needn't hold in HSE06.", "The remaining notes are on the crystal's structure and ground state.", "The ground state's moments on plutonium are the spins alone, without the orbital moments that spin–orbit coupling brings. The real moments on plutonium, and their order, may be quite different, or they may vanish.", "The magnetic order is undecided, since the lowest states are too close to rank with confidence.", "A distortion to a lower symmetry strains the crystal by up to 0.3%, which is averaged out in the structure that is given."]}, "run_times": {"this_property": ["HSE06 single point with band energies, 2 runs (10 atoms, 3×3×3 k-mesh, bands at 10 k-points, spin-polarised): 13 to 15 min each on 16 vCPUs (Intel Xeon).", "PBEsol+U single point, 2 runs (10 atoms, 8 k-points, spin-polarised): 23 s to 3.0 min each on 4 vCPUs (Intel Xeon).", "PBEsol+U search for the lowest filling of the orbitals (10 atoms, 8 k-points, spin-polarised, light settings): 3.0 min on 4 vCPUs (Intel Xeon).", "Together these used 7.8 vCPU-hours."]}}